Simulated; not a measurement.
{"material": "amorphous SiO₂/largely crystalline HfO₂ with an oxide layer of 75% Ce and 25% Ga", "family": "dipole layers between amorphous silica and largely crystalline hafnia", "design": {"dopant": "Ce", "codopant": "Ga", "share": 25}, "added_cations_1e14_per_cm2": {"Ce": 5.44, "Ga": 1.81}, "method": "Learned potentials made this structure. NEP89 quenched the two films, and PET-MAD relaxed them, and then, with every mass set to 25 u, melted the middle of the stack at 5000 K, held it at 3200 K for 4.5 ps, cooled it to 1400 K in 9 ps and then to 100 K, and relaxed it. r²SCAN at 500 eV (PAW, Γ point, dipole correction) then relaxed it for up to 12 steps, towards 0.12 eV/Å. Atoms tagged 0 stayed where the potentials put them, and those tagged 2 moved as one body. The undoped stacks' and crystalline oxides' values were calculated beforehand in the DFT code, with the same PAW files. A threshold shift is the vacuum step of a blank, which is the same stack with a layer of HfO₂, less this stack's.", "check_against_measurements": "This method missed its check: for six elements, differences between mean shifts were 0.32 V off, where 0.25 was allowed and predicting no change gives 0.44. That supports a large change's direction, and not its size. The other quantities are unchecked. No measured shift was compared for Ce. No measured shift was compared for Ga.", "limits": "There is no silicon channel, gate metal or fixed charge, and the layer was put at the interface by hand. The potentials have no explicit long-range electrostatics. PET-MAD's energies favour large dipoles more than r²SCAN's do, so it probably exaggerates differences between layers. The slab's free faces can set its gap. The melt's height is fixed by an assumed volume for each oxide, which the added thickness mostly repeats.", "note": "This is one small glass. Its step scatters from glass to glass by 0.6 to 1.2 V, depending on the layer, so only the mean of many is a prediction. A state's shares are as the DFT code divides it among the atoms, and another division would give other shares.", "zero_of_the_shifts": "The blank only adds HfO₂ to HfO₂, which should shift nothing, yet its vacuum step lies 0.26 ± 0.05 V from that of the stack with no layer, for an unknown cause. So the zero of these shifts is unsure by about that much, and those from the blank were mostly more negative than the measured ones.", "threshold_shift_of_all_cells_V": {"mean": -0.463, "standard_error": 0.065, "cells": 123, "mean_from_the_stack_with_no_layer": -0.201}, "left_out_of_the_mean_because": "the gap was under 0.2 eV", "r2SCAN": {"vacuum_step_hafnia_less_silica_eV": 0.182, "slab_gap_eV": 0.072, "highest_filled_state_shares": {"Si": 0.0, "O": 0.94, "Hf": 0.05, "Ce": 0.01, "Ga": 0.0}, "lowest_empty_state_shares": {"Si": 0.0, "O": 0.03, "Hf": 0.0, "Ce": 0.96, "Ga": 0.0}, "threshold_shift_V": -2.204, "largest_force_left_eV_per_angstrom": 0.16, "dopants": {"Ce": {"effective_coordination_number": 4.15, "oxygen_bond_angstrom": 2.185, "share_of_its_oxygens_on_Si": 0.44, "share_of_its_oxygens_on_Hf": 0.64}, "Ga": {"effective_coordination_number": 5.27, "oxygen_bond_angstrom": 1.957, "share_of_its_oxygens_on_Si": 0.18, "share_of_its_oxygens_on_Hf": 0.73}}, "Si_O_Si_bridges": 39, "oxygens_on_one_Si": 18, "O_O_bonds": 0}, "structure_from_the_learned_potentials": {"cell_angstrom": [10.5, 10.5, 29.0], "elements": "Si O O Si O O Si O O O O O O O O O O O Si Si O Si O O O O Si Si O O Si O O Si Si O Si O Si Si O O O O Si Si O O O O O O O Si Si O O O Si Si Si O O Si O O O Si O O O Si O Hf Hf O Hf O O O Hf O O Hf O O O O O O Hf Hf Hf O O O O Hf O Hf Hf O O Hf Hf O O Hf O Hf Hf O Hf O Hf O Hf O O O O O Hf O O Hf O O O Hf O O O O O O O O O O O Hf O Hf Ce O Ga O Ce O Ce O O O Ga Ce O O O Ce O O O O O Ce O", "tags": "11011001011100100110111101100100010001010000011110010010001101101000101011122212211221222112121122221112122112222112111122112212112121122122111211111111111111111111111", "positions_angstrom": [[7.337, 9.484, 15.111], [3.771, 6.885, 9.616], [6.627, 9.704, 5.364], [0.112, 1.218, 13.396], [6.128, 5.346, 17.285], [6.718, 4.893, 7.558], [4.509, 2.993, 8.271], [5.89, 2.894, 9.071], [7.6, 8.615, 7.655], [5.288, 0.372, 12.766], [7.185, 2.172, 13.054], [1.222, 2.333, 12.87], [5.556, 5.339, 5.22], [1.045, 4.351, 5.881], [4.038, 9.637, 9.767], [8.348, 3.036, 8.221], [1.243, 9.675, 5.495], [7.37, 4.424, 10.308], [4.504, 5.356, 16.97], [0.204, 8.68, 6.271], [6.227, 8.443, 9.945], [7.976, 2.065, 14.461], [0.958, 5.514, 18.456], [0.952, 8.766, 10.558], [4.457, 6.346, 7.34], [0.606, 10.408, 14.181], [4.58, 8.161, 10.26], [7.862, 9.688, 6.44], [9.864, 2.401, 6.184], [2.587, 0.21, 12.246], [4.021, 10.445, 8.38], [7.293, 3.114, 5.772], [2.915, 6.08, 5.247], [0.92, 3.211, 9.85], [3.371, 5.82, 8.403], [4.822, 3.277, 6.691], [7.117, 3.914, 8.801], [9.925, 2.824, 10.425], [1.555, 5.878, 6.137], [7.91, 5.841, 10.839], [3.652, 4.265, 8.82], [3.831, 10.454, 5.26], [1.917, 5.953, 7.718], [3.85, 1.557, 8.47], [6.113, 4.17, 6.219], [2.43, 1.757, 11.858], [7.996, 6.606, 9.401], [9.767, 0.706, 12.057], [5.733, 9.208, 15.053], [1.891, 1.73, 6.113], [5.171, 9.845, 7.399], [1.904, 2.018, 10.356], [8.015, 0.734, 6.929], [0.844, 2.901, 6.617], [9.435, 1.294, 10.536], [9.223, 9.119, 5.762], [2.683, 10.059, 7.545], [0.941, 3.118, 8.231], [10.454, 9.323, 9.442], [7.653, 8.156, 9.175], [2.395, 0.167, 6.058], [4.471, 8.092, 11.854], [8.876, 8.915, 9.93], [8.362, 2.306, 6.75], [3.753, 2.643, 12.035], [4.749, 7.971, 5.341], [0.517, 7.113, 5.879], [4.431, 6.442, 5.726], [10.278, 0.446, 9.444], [0.293, 8.938, 7.878], [1.273, 4.598, 10.599], [5.069, 9.499, 5.8], [7.675, 9.58, 19.072], [8.784, 8.22, 18.125], [5.884, 9.177, 19.629], [3.749, 9.055, 21.96], [4.867, 7.307, 22.249], [6.232, 0.304, 23.721], [5.215, 7.32, 20.2], [3.748, 5.561, 21.961], [4.864, 0.306, 22.246], [4.006, 5.712, 18.493], [1.922, 1.907, 15.771], [7.53, 9.05, 23.35], [3.749, 2.058, 21.959], [10.073, 7.492, 19.829], [9.0, 5.553, 21.961], [6.276, 2.05, 21.763], [8.674, 0.3, 23.772], [7.517, 3.203, 15.494], [7.984, 5.217, 16.048], [2.282, 9.054, 23.354], [9.57, 5.323, 18.971], [3.425, 3.808, 23.773], [3.634, 0.009, 16.176], [5.325, 3.823, 20.113], [8.674, 3.798, 23.771], [4.864, 3.809, 22.247], [8.679, 7.302, 23.778], [7.527, 2.049, 23.347], [8.537, 6.918, 13.419], [9.581, 2.102, 14.288], [4.631, 1.803, 14.838], [2.279, 2.056, 23.349], [5.983, 5.641, 19.495], [0.983, 3.806, 23.723], [9.001, 9.05, 21.96], [3.823, 2.032, 16.848], [7.784, 6.409, 19.321], [10.118, 7.302, 22.252], [10.114, 3.801, 22.248], [1.03, 9.045, 21.77], [7.529, 5.551, 23.35], [0.462, 0.258, 20.14], [1.118, 8.836, 19.567], [3.431, 7.308, 23.78], [1.017, 2.177, 19.596], [2.329, 8.901, 17.827], [5.325, 8.604, 17.843], [7.029, 6.614, 11.976], [6.278, 9.048, 21.766], [6.237, 7.302, 23.723], [2.359, 5.518, 19.769], [2.402, 3.555, 20.011], [6.233, 3.805, 23.721], [2.279, 5.557, 23.353], [9.138, 6.446, 17.129], [1.026, 2.05, 21.765], [5.089, 4.725, 13.543], [5.225, 2.784, 13.287], [6.277, 5.552, 21.765], [10.256, 1.75, 17.859], [1.027, 5.55, 21.767], [2.392, 7.461, 20.175], [10.113, 3.718, 20.106], [3.425, 0.308, 23.771], [8.999, 2.049, 21.957], [5.579, 1.904, 17.853], [0.988, 7.301, 23.728], [0.983, 0.306, 23.722], [8.573, 4.07, 17.724], [3.837, 8.565, 16.654], [3.331, 8.743, 14.338], [10.115, 0.3, 22.248], [1.132, 0.362, 16.626], [0.032, 7.481, 13.178], [4.379, 10.396, 14.388], [9.285, 5.761, 11.681], [0.8, 5.268, 12.626], [2.44, 1.454, 18.261], [4.87, 6.762, 13.685], [7.614, 0.633, 15.207], [5.014, 0.396, 20.131], [7.667, 2.022, 19.535], [5.809, 2.065, 19.746], [1.731, 8.74, 12.689], [8.103, 8.837, 16.321], [3.902, 3.983, 16.468], [7.839, 1.055, 10.422], [6.974, 10.279, 11.849], [2.457, 6.345, 12.928], [6.983, 6.54, 14.745], [10.382, 9.301, 17.864], [4.117, 6.583, 15.951], [9.285, 5.365, 14.433], [8.118, 1.878, 17.683], [7.921, 9.003, 13.622]]}, "structure_after_r2SCAN": {"cell_angstrom": [10.5, 10.5, 29.0], "elements": "Si O O Si O O Si O O O O O O O O O O O Si Si O Si O O O O Si Si O O Si O O Si Si O Si O Si Si O O O O Si Si O O O O O O O Si Si O O O Si Si Si O O Si O O O Si O O O Si O Hf Hf O Hf O O O Hf O O Hf O O O O O O Hf Hf Hf O O O O Hf O Hf Hf O O Hf Hf O O Hf O Hf Hf O Hf O Hf O Hf O O O O O Hf O O Hf O O O Hf O O O O O O O O O O O Hf O Hf Ce O Ga O Ce O Ce O O O Ga Ce O O O Ce O O O O O Ce O", "tags": "11011001011100100110111101100100010001010000011110010010001101101000101011122212211221222112121122221112122112222112111122112212112121122122111211111111111111111111111", "positions_angstrom": [[7.378, 9.467, 14.842], [3.776, 6.89, 9.606], [6.627, 9.704, 5.364], [0.164, 1.137, 13.255], [6.244, 5.37, 17.028], [6.718, 4.893, 7.558], [4.509, 2.993, 8.271], [5.884, 2.909, 9.087], [7.6, 8.615, 7.655], [5.45, 0.547, 12.331], [7.407, 2.196, 12.841], [1.249, 2.267, 12.744], [5.556, 5.339, 5.22], [1.045, 4.351, 5.881], [4.051, 9.626, 9.752], [8.348, 3.036, 8.221], [1.243, 9.675, 5.495], [7.387, 4.452, 10.296], [4.622, 5.406, 16.736], [0.204, 8.68, 6.271], [6.255, 8.389, 9.896], [8.075, 2.043, 14.298], [1.08, 5.594, 18.199], [0.991, 8.868, 10.529], [4.457, 6.346, 7.34], [0.718, 10.295, 13.927], [4.617, 8.161, 10.212], [7.862, 9.688, 6.44], [9.864, 2.401, 6.184], [2.927, 0.304, 12.432], [4.021, 10.445, 8.38], [7.293, 3.114, 5.772], [2.915, 6.08, 5.247], [0.989, 3.134, 9.855], [3.371, 5.82, 8.403], [4.822, 3.277, 6.691], [7.117, 3.914, 8.801], [9.963, 2.831, 10.394], [1.555, 5.878, 6.137], [8.045, 5.844, 10.761], [3.652, 4.265, 8.82], [3.831, 10.454, 5.26], [1.917, 5.953, 7.718], [3.85, 1.557, 8.47], [6.113, 4.17, 6.219], [2.547, 1.761, 11.827], [8.126, 6.592, 9.31], [9.738, 0.689, 11.944], [5.818, 9.235, 14.402], [1.891, 1.73, 6.113], [5.171, 9.845, 7.399], [1.92, 1.862, 10.328], [8.015, 0.734, 6.929], [0.844, 2.901, 6.617], [9.426, 1.326, 10.438], [9.223, 9.119, 5.762], [2.683, 10.059, 7.545], [0.941, 3.118, 8.231], [10.461, 9.364, 9.417], [7.693, 8.126, 9.153], [2.395, 0.167, 6.058], [4.489, 8.113, 11.798], [8.888, 8.927, 9.929], [8.362, 2.306, 6.75], [3.768, 2.784, 11.864], [4.749, 7.971, 5.341], [0.517, 7.113, 5.879], [4.431, 6.442, 5.726], [10.252, 0.474, 9.337], [0.293, 8.938, 7.878], [1.395, 4.476, 10.649], [5.069, 9.499, 5.8], [7.735, 9.654, 18.792], [8.833, 8.262, 17.881], [5.941, 9.264, 19.344], [3.849, 9.147, 21.667], [4.967, 7.399, 21.956], [6.332, 0.396, 23.428], [5.307, 7.406, 19.891], [3.848, 5.652, 21.667], [4.964, 0.398, 21.953], [4.118, 5.78, 18.236], [2.056, 1.97, 15.415], [7.63, 9.141, 23.056], [3.849, 2.15, 21.665], [10.154, 7.556, 19.568], [9.1, 5.645, 21.667], [6.376, 2.142, 21.469], [8.774, 0.392, 23.478], [7.644, 3.19, 15.316], [8.099, 5.194, 15.909], [2.382, 9.146, 23.06], [9.708, 5.415, 18.745], [3.525, 3.899, 23.479], [3.784, 0.071, 15.764], [5.43, 3.902, 19.811], [8.774, 3.89, 23.477], [4.964, 3.9, 21.953], [8.779, 7.393, 23.484], [7.627, 2.141, 23.054], [8.709, 6.882, 13.298], [9.698, 1.962, 14.259], [4.808, 1.907, 14.476], [2.379, 2.148, 23.055], [6.096, 5.721, 19.258], [1.083, 3.898, 23.429], [9.101, 9.141, 21.667], [3.947, 2.102, 16.491], [7.88, 6.506, 19.015], [10.218, 7.393, 21.959], [10.214, 3.893, 21.954], [1.13, 9.136, 21.476], [7.63, 5.642, 23.056], [0.607, 0.361, 19.797], [1.177, 8.929, 19.288], [3.531, 7.4, 23.486], [1.187, 2.288, 19.327], [2.363, 9.081, 17.526], [5.363, 8.796, 17.516], [7.184, 6.703, 11.849], [6.378, 9.139, 21.472], [6.337, 7.393, 23.43], [2.468, 5.62, 19.541], [2.558, 3.655, 19.732], [6.333, 3.896, 23.428], [2.379, 5.648, 23.059], [9.266, 6.489, 16.864], [1.126, 2.142, 21.471], [5.361, 4.752, 13.234], [5.418, 2.821, 12.921], [6.377, 5.643, 21.471], [10.411, 1.876, 17.59], [1.127, 5.642, 21.474], [2.495, 7.584, 19.831], [10.249, 3.788, 19.819], [3.525, 0.399, 23.478], [9.099, 2.14, 21.664], [5.682, 2.0, 17.541], [1.088, 7.392, 23.434], [1.084, 0.398, 23.429], [8.671, 4.107, 17.555], [3.85, 8.662, 16.386], [3.348, 8.674, 14.174], [10.215, 0.392, 21.954], [1.209, 0.482, 16.405], [0.213, 7.349, 13.122], [4.308, 10.51, 13.924], [9.422, 5.728, 11.577], [0.927, 5.147, 12.693], [2.597, 1.548, 17.92], [5.044, 6.766, 13.556], [7.619, 0.603, 14.947], [5.087, 0.483, 19.822], [7.729, 2.05, 19.306], [5.863, 2.148, 19.446], [1.861, 8.634, 12.613], [7.97, 8.808, 16.128], [3.992, 4.073, 16.159], [7.841, 1.045, 10.302], [7.161, 10.247, 11.791], [2.589, 6.269, 12.856], [7.134, 6.545, 14.569], [10.386, 9.384, 17.58], [4.27, 6.661, 15.72], [9.434, 5.27, 14.258], [8.25, 1.88, 17.494], [8.195, 8.976, 13.463]]}, "run_times": ["melt and quench of 2 cells with the learned potential PET-MAD, 64 runs (167 atoms): 2,063 to 5,001 s each on 4 vCPUs (AMD EPYC, Intel Xeon).", "r²SCAN relaxation, 128 runs (167 atoms): 434 to 13,799 s each on 16 vCPUs (AMD EPYC, Intel Xeon).", "HSE06 single point, 4 runs (167 atoms): 563 to 1,136 s each on 16 vCPUs (AMD EPYC, Intel Xeon)."]}